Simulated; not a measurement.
{"guest": "O", "face": "C49-TiSi₂(021)", "about": "O on the face and between the atoms under it. That bears on whether it gathers at the face of a growing film of TiSi2, or is buried in it. The face was cut from the crystal with a = 3.54, b = 13.59, c = 3.57 Å, with Si outermost. By rev-vdW-DF2's static energies this ending would take up more Si even at the film's Si-poor limit, so the real face would probably be partly covered.", "coverage": "4 O atoms in the cell, or 4.9 on each nm². One goes under the face while the others stay on their sites.", "method": "Plane-wave PAW DFT in VASP 6.6.1, with its usual datasets at 450 eV. rev-vdW-DF2 made the structures, from the proposals of the learned potential PET-MAD. RPBE, BEEF-vdW and r²SCAN+rVV10 are single points on those, with all lengths scaled to each one's own lattice. The face is an ideal one, in a small cell with no other defect, and energies are electronic unless they say otherwise. The slab is Ti24Si48, 11.8 Å thick with its lowest 24 atoms held, in a cell of 0.81 nm² by 25.3 Å. Its k-mesh is 2×2 shifted for structures and 4×4 shifted for energies, which are extrapolated from a Gaussian smearing of 0.2 eV, and have a dipole correction. The slab's runs have no spin, and each state was tested for a magnet from one start in rev-vdW-DF2. Against rev-vdW-DF2's, lengths are +0.8% in RPBE, -0.1% in BEEF-vdW, -0.4% in r²SCAN+rVV10. A depth is measured from the surface that a ball of radius 4 Å traces as it rolls over the film's nuclei. An atom is on the face where that is negative, shallow down to 2.37 Å, and deep from there to 4.73 Å.", "search": "PET-MAD relaxed 64 layers on the lone atom's sites, and DFT 3 of them. The layer is the lowest whose atoms all stay apart and on the face. It was then lowered by 1 move of a single atom to a better site on the face. The atom that goes under is PET-MAD's most weakly bound, among those whose removal moves no other by over 0.9 Å, if there are any. PET-MAD relaxed 308 starts of that atom, on the face and under it, and found 43 minima that leave the other atoms on their sites. DFT relaxed the lowest few of each zone, and also started in up to three shallow holes where PET-MAD has no minimum. A zone's state is the lowest that ended there. Any structure in which whole planes of the film had slid was set aside, even if lower, since these values are for the unfaulted film. PET-MAD then tried 96 bands between near minima, and 48 pushes of the atom. A top is the highest saddle that DFT converged on the lowest route that was found between two states, and was followed down on both sides. A route may begin at any site on the face whose depth is less than −0.8 Å, since moves along the face are taken to be easier. A lower state or route may exist, and a hop this near the face needn't have the bulk's barrier. Last, as a test, each buried state with a film atom over 0.6 Å off its clean site was shaken at random, by about 0.08 Å an atom, and relaxed again. One such shake can miss an unstable state.", "known_errors": ["Our check against measurements, mostly quoted ones, had only lone atoms in pure metals, with no halogen and only two on a lattice site. It added the interstitials' zero-point energies. For the deepest H's energy against the enthalpy of solution in the bulk, in 14 cases (H), rev-vdW-DF2 was off by a mean 0.11 eV (24% of their mean size), and by 21% in the changes between them, which met our mark. The first figure is 42% in RPBE, 52% in BEEF-vdW and 23% in r²SCAN+rVV10. For the face's state against the deepest, beside the enthalpy of segregation, in 15 cases (C, S, Si and H), rev-vdW-DF2 was off by a mean 0.29 eV (23% of their mean size), and by 56% in the changes between them, which missed our mark. The first figure is 25% in RPBE, 25% in BEEF-vdW and 30% in r²SCAN+rVV10. Those on a lattice site were off by 0.70 eV (50%) and 0.75 eV (79%), against measurements that we had marked beforehand as weak.", "For the barriers against measured ones, most of which are of diffusion in the bulk and were set beside the inner hop's, in 15 cases (C, H, N and O), rev-vdW-DF2 was off by a mean 0.24 eV (18% of their mean size), and by 34% in the changes between them, which missed our mark. The first figure is 17% in RPBE, 19% in BEEF-vdW and 19% in r²SCAN+rVV10.", "In random samples, the differences between a case's states and tops moved by a mean 0.01 eV (1% of their mean size) and at most 0.10 eV, in 174 cases, with two more k-points each way in rev-vdW-DF2. Lone atoms' formation energies then moved by a mean 0.01 eV (1% of their mean size) and at most 0.14 eV, in 171 cases. The Bader charges' grid wasn't tested.", "Our DFT code, a second code with its own datasets, differed on the energies between states and tops by a mean 0.02 eV (1% of their mean size) and at most 0.14 eV, in 122 cases, and in r²SCAN+rVV10 by a mean 0.02 eV (1% of their mean size) and at most 0.15 eV, in 122 cases. It didn't repeat the formation energies.", "On lattice sites, a larger slab moved those differences in rev-vdW-DF2 by a mean 0.11 eV (13% of their mean size) and at most 0.53 eV, in 18 cases, and the formation energies by a mean 0.09 eV (5% of their mean size) and at most 0.59 eV, in 20 cases.", "Between the atoms, a larger slab moved those differences in rev-vdW-DF2 by a mean 0.08 eV (4% of their mean size) and at most 0.37 eV, in 9 cases, and the formation energies by a mean 0.05 eV (4% of their mean size) and at most 0.20 eV, in 9 cases.", "With three times the starts, on the same potential, 1 of 119 states and 1 of 15 tops were new or over 0.05 eV lower."], "states": {"on the face": {"mean_formation_energy_eV": {"from": "H2O less H2, in the gas", "rev-vdW-DF2": -1.33, "RPBE": -0.94, "BEEF-vdW": -1.21, "r²SCAN+rVV10": -1.36, "range": "0.42 eV, 35% of their mean size", "signs": "agree"}, "in_rev-vdW-DF2": {"depth_Å": -1.02, "height_over_the_clean_face's_outermost_atoms_Å": 0.58, "nearest_neighbours_Å": {"Si": [1.76, 1.76], "Ti": [2.25]}, "nearest_other_guest_Å": 2.73, "bader_charge_e": -1.56, "largest_move_of_a_film_atom_Å": 0.51, "strain_energy_of_the_film_without_its_guests_on_the_structures_mesh_eV": 1.72, "wavenumbers_cm-1": "355 404 529", "it_and_its_neighbours_Å": "O 0.00 0.00 0.58; Si -0.46 -1.62 0.06; Si 1.35 1.00 0.05; Ti -0.84 0.58 -1.42; O -4.57 3.16 0.57; O 2.72 0.22 0.55; O 0.76 -2.62 0.55"}}, "shallow": {"energy_over_that_on_the_face_eV": {"rev-vdW-DF2": 1.93, "RPBE": 1.97, "BEEF-vdW": 2.01, "r²SCAN+rVV10": 2.06, "range": "0.13 eV, 7% of their mean size", "signs": "agree"}, "in_rev-vdW-DF2": {"depth_Å": 1.09, "height_over_the_clean_face's_outermost_atoms_Å": -1.87, "nearest_neighbours_Å": {"Si": [1.74, 1.79], "Ti": [2.0]}, "nearest_other_guest_Å": 2.69, "bader_charge_e": -1.61, "largest_move_of_a_film_atom_Å": 0.8, "strain_energy_of_the_film_without_its_guests_on_the_structures_mesh_eV": 3.1, "wavenumbers_cm-1": "246 480 555", "it_and_its_neighbours_Å": "O 0.00 0.00 -1.87; Si -1.64 -0.56 -2.00; Si 0.44 0.44 -3.55; Ti 1.18 -0.04 -0.25; O -0.19 0.82 0.69; O -1.93 -2.29 0.59; O 2.06 3.63 0.58"}}, "deep": {"energy_over_that_on_the_face_eV": {"rev-vdW-DF2": 3.01, "RPBE": 3.16, "BEEF-vdW": 3.25, "r²SCAN+rVV10": 3.35, "range": "0.34 eV, 11% of their mean size", "signs": "agree"}, "in_rev-vdW-DF2": {"depth_Å": 4.58, "height_over_the_clean_face's_outermost_atoms_Å": -5.33, "nearest_neighbours_Å": {"Si": [1.67], "Ti": [2.06, 2.07, 2.08]}, "nearest_other_guest_Å": 6.83, "bader_charge_e": -1.53, "largest_move_of_a_film_atom_Å": 0.4, "strain_energy_of_the_film_without_its_guests_on_the_structures_mesh_eV": 2.25, "wavenumbers_cm-1": "433 488 673", "it_and_its_neighbours_Å": "O 0.00 0.00 -5.33; Si 0.83 1.44 -5.41; Ti -1.59 0.39 -4.08; Ti -0.19 -0.55 -7.32; Ti 1.25 -1.40 -4.42; O 1.29 -3.65 0.58; O -3.92 2.14 0.61; O 3.28 -0.76 0.61"}}}, "barriers": {"rates": "By transition-state theory for one atom, at kT/h over the highest in free energy of the top and the two states, with no tunnelling or count of equivalent paths. Only that atom vibrates, harmonically and as in rev-vdW-DF2, with modes under 50 cm⁻¹ raised to that. At a top it has the two modes across its own motion.", "°C": [200, 300, 400], "from the face to the shallow state": {"route": "PET-MAD's route has 3 saddles, of which DFT tried the highest 2. DFT tried the tops of 2 routes.", "inward": {"barrier_eV": {"rev-vdW-DF2": 2.16, "RPBE": 2.15, "BEEF-vdW": 2.21, "r²SCAN+rVV10": 2.35, "range": "0.20 eV, 9% of their mean size"}, "rev-vdW-DF2_zero_point_change_to_the_top_eV": -0.02, "rev-vdW-DF2_prefactor_at_300_°C_per_s": "8.4e+12", "log10_rate_constant_per_s": {"rev-vdW-DF2": [-9.9, -5.9, -3.0], "RPBE": [-9.8, -5.8, -3.0], "BEEF-vdW": [-10.4, -6.3, -3.5], "r²SCAN+rVV10": [-12.0, -7.6, -4.5], "range": [2.2, 1.8, 1.5]}}, "outward": {"no_single_barrier_or_rate": "In rev-vdW-DF2 on the structures' mesh, the route passes a minimum 0.63 eV under this state, at a depth of -0.1 Å, from which it has to climb 0.36 eV. That minimum would hold the atom, and the top's height wouldn't give the time that this way takes.", "top_over_this_state_eV": {"rev-vdW-DF2": 0.23, "RPBE": 0.18, "BEEF-vdW": 0.21, "r²SCAN+rVV10": 0.29, "range": "0.11 eV, 48% of their mean size"}}, "top_in_rev-vdW-DF2": {"depth_Å": 0.69, "height_over_the_clean_face's_outermost_atoms_Å": -1.38, "nearest_neighbours_Å": {"Si": [1.68], "Ti": [1.85]}, "nearest_other_guest_Å": 2.69, "bader_charge_e": -1.42, "largest_move_of_a_film_atom_Å": 1.09, "strain_energy_of_the_film_without_its_guests_on_the_structures_mesh_eV": 3.55, "wavenumbers_cm-1": "264 672", "it_and_its_neighbours_Å": "O 0.00 0.00 -1.38; Si -1.56 -0.20 -2.00; Ti 1.15 0.48 -0.01; O -0.19 1.34 0.93; O -1.78 -1.90 0.56; O 2.14 3.90 0.57"}, "minima_on_its_two_sides_in_rev-vdW-DF2": {"outer": {"is": "on the face", "depth_Å": -0.08, "eV_against_the_top_on_the_structures_mesh": -0.88}, "inner": {"is": "shallow", "depth_Å": 1.09, "eV_against_the_top_on_the_structures_mesh": -0.24}}}, "from the shallow state to the deep state": {"route": "PET-MAD's route has 6 saddles, of which DFT tried the highest 4. DFT tried the tops of 3 routes.", "inward": {"barrier_eV": {"rev-vdW-DF2": 1.71, "RPBE": 1.77, "BEEF-vdW": 1.83, "r²SCAN+rVV10": 1.93, "range": "0.22 eV, 12% of their mean size"}, "rev-vdW-DF2_zero_point_change_to_the_top_eV": -0.01, "rev-vdW-DF2_prefactor_at_300_°C_per_s": "5.1e+12", "log10_rate_constant_per_s": {"rev-vdW-DF2": [-5.5, -2.3, 0.0], "RPBE": [-6.0, -2.8, -0.4], "BEEF-vdW": [-6.7, -3.3, -0.9], "r²SCAN+rVV10": [-7.8, -4.2, -1.7], "range": [2.3, 1.9, 1.7]}}, "outward": {"rev-vdW-DF2_zero_point_change_to_the_top_eV": -0.03, "rev-vdW-DF2_prefactor_at_300_°C_per_s": "8.0e+12"}, "top_in_rev-vdW-DF2": {"depth_Å": 4.98, "height_over_the_clean_face's_outermost_atoms_Å": -5.64, "nearest_neighbours_Å": {"Si": [1.67], "Ti": [2.02, 2.02]}, "nearest_other_guest_Å": 7.36, "bader_charge_e": -1.53, "largest_move_of_a_film_atom_Å": 0.38, "strain_energy_of_the_film_without_its_guests_on_the_structures_mesh_eV": 2.2, "wavenumbers_cm-1": "556 564", "it_and_its_neighbours_Å": "O 0.00 0.00 -5.64; Si 1.31 1.01 -5.40; Ti -1.10 0.09 -3.96; Ti 0.38 -0.94 -7.39; O 3.76 -1.11 0.61; O 1.79 -4.01 0.60; O -3.45 1.77 0.62"}, "minima_on_its_two_sides_in_rev-vdW-DF2": {"outer": {"is": "below the deep zone", "depth_Å": 5.31, "eV_against_the_top_on_the_structures_mesh": -0.75}, "inner": {"is": "deep", "depth_Å": 4.61, "eV_against_the_top_on_the_structures_mesh": -0.63}}}}, "run_times": ["rev-vdW-DF2 single points on a crystal at several volumes in VASP (6 atoms): 1,139 s on 16 vCPUs (AMD EPYC).", "RPBE single points on a crystal at several volumes in VASP (6 atoms): 303 s on 16 vCPUs (Intel Xeon).", "BEEF-vdW single points on a crystal at several volumes in VASP (6 atoms): 1,017 s on 16 vCPUs (AMD EPYC).", "r²SCAN+rVV10 single points on a crystal at several volumes in VASP (6 atoms): 1,072 s on 16 vCPUs (AMD EPYC).", "a search with the learned potential PET-MAD, 11 runs (72 to 76 atoms): 24 to 3,445 s each on 16 vCPUs (AMD EPYC, Intel Xeon).", "rev-vdW-DF2 relaxation of a slab in VASP, with the learned potential PET-MAD choosing the steps, 23 runs (72 to 76 atoms): 470 to 2,020 s each on 16 vCPUs (AMD EPYC, Intel Xeon).", "rev-vdW-DF2 single point on a slab in VASP, with Bader's charges by critic2, 11 runs (72 to 76 atoms): 726 to 3,699 s each on 16 vCPUs (AMD EPYC, Intel Xeon).", "RPBE, BEEF-vdW and r²SCAN+rVV10 single points on a slab in VASP, 6 runs (72 to 76 atoms): 4,184 to 8,803 s each on 16 vCPUs (AMD EPYC, Intel Xeon).", "rev-vdW-DF2 test for spin in VASP (72 atoms): 1,034 s on 16 vCPUs (Intel Xeon).", "rev-vdW-DF2 test for spin, force constants of a guest, and single point without it in VASP, 4 runs (76 atoms): 1,629 to 3,649 s each on 16 vCPUs (AMD EPYC).", "rev-vdW-DF2 test for spin, force constants of a guest, and single point without it in VASP, 2 runs (76 atoms): 1,380 to 1,517 s each on 32 vCPUs (AMD EPYC).", "rev-vdW-DF2 search for a saddle in VASP, with the learned potential PET-MAD choosing the steps, 9 runs (76 atoms): 748 to 2,062 s each on 16 vCPUs (AMD EPYC, Intel Xeon).", "rev-vdW-DF2 relaxations from a saddle's two sides in VASP, with the learned potential PET-MAD choosing the steps, 2 runs (76 atoms): 2,333 to 2,883 s each on 16 vCPUs (AMD EPYC, Intel Xeon).", "rev-vdW-DF2 relaxation of a molecule, and its single points in four functionals, in VASP, 2 runs (2 to 3 atoms): 132 to 209 s each on 16 vCPUs (AMD EPYC)."]}